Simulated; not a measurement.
{"formula": "Zr3RuZn2", "space_group": "P-3m1", "property": "electric field gradients and quadrupole couplings", "method": {"name": "r²SCAN", "program": "dft", "known_error": "In our tests on 74 crystals, 83 quadrupole couplings of various elements lay typically 10% from the measured ones, and within 25% four times in five, though small ones can be far off."}, "notes": ["The gradients are for atoms at rest. Vzz is the tensor's principal value of largest size. A coupling is the size of eQVzz/h, for the isotope's tabulated quadrupole moment Q (Stone, IAEA, INDC(NDS)-0833, 2021). A site's number counts its element's sites in the structure's order."], "caution": "Some of these results are doubtful; see the notes after them.", "values": {"sites": {"Zr1": {"Vzz_1e21_V_per_m2": -7.39, "asymmetry": 0.0, "isotope": "91Zr", "quadrupole_coupling_size_MHz": 31.5, "highest_NQR_line_MHz": 9.44}, "Zr2": {"Vzz_1e21_V_per_m2": 4.29, "asymmetry": 0.0, "isotope": "91Zr", "quadrupole_coupling_size_MHz": 18.3, "highest_NQR_line_MHz": 5.48}, "Ru": {"Vzz_1e21_V_per_m2": 1.4, "asymmetry": 0.0, "isotope": "101Ru", "quadrupole_coupling_size_MHz": 15.6, "highest_NQR_line_MHz": 4.68}, "Zn": {"Vzz_1e21_V_per_m2": 0.06, "asymmetry": 0.0, "Vzz_axis": "along c (towards a neighbouring Zr)", "isotope": "67Zn", "quadrupole_coupling_size_MHz": 0.18, "highest_NQR_line_MHz": 0.054}}}, "structure": {"cell": {"a": 4.654, "c": 5.764}, "sites": [["Zr", "1a", 0, 0, 0], ["Zr", "2d", "1/3", "2/3", 0.3322], ["Ru", "1b", 0, 0, 0.5], ["Zn", "2d", "1/3", "2/3", 0.8252]], "relaxed_in": "r²SCAN", "starting_structure": "a calculated one from the Alexandria database"}, "ground_state": {"method": "r²SCAN", "program": "dft", "energy_above_hull_meV_per_atom": 54, "magnetic_order": "none"}, "notes_on_the_results": {"notes": ["At Zr1, Zr2 and Ru, a coarser mesh of k-points may change the gradient by up to a quarter, or by 0.04 × 10²¹ V/m² where it is small."]}, "run_times": {"this_property": ["r²SCAN single point with electric field gradients (6 atoms, 3,888 k-points): 24 s on 16 vCPUs (Intel Xeon).", "r²SCAN single point with electric field gradients (6 atoms, 2,112 k-points): 41 s on 4 vCPUs (Intel Xeon).", "Together these used 9.1 vCPU-minutes."]}}